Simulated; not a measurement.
{"formula": "Fe(BF4)2", "space_group": "C2/m", "property": "magnetic ground state among collinear orders", "method": {"name": "r²SCAN+U+rVV10 (U = 2.5 eV on Fe)", "program": "dft", "known_error": "On oxides and halides with a U in our tests, it told rightly whether a magnet has a net moment or is an antiferromagnet in 158 of 184, missed measured ordered moments by 0.3 μB on average, and gave an order to 10 of 11 that really have none. Its competing phases and elements may have used one too. Put on one zero, their energies agreed within 0.13 meV per atom in nine of ten, but about one magnetic run in fifty ended in another state."}, "notes": ["The moments are spins alone, and a site's is that within a sphere whose radius is about 0.4 of its atom's shortest bond.", "In our tests on five chlorides and bromides, the gap in r²SCAN with a U was up to 1.5 eV too narrow. We have tested no fluoride, whose gap may be several eV too narrow."], "caution": "Some of these results are doubtful; see the notes after them.", "structure": {"cell": {"a": 9.379, "b": 5.655, "c": 4.838, "beta": 103.61}, "sites": [["Fe", "2a", 0, 0, 0], ["B", "4i", 0.1982, 0, 0.6709], ["F", "4i", 0.1578, 0, 0.3658], ["F", "4i", 0.3454, 0, 0.7611], ["F", "8j", 0.1295, 0.1966, 0.7686]], "relaxed_in": "r²SCAN+U+rVV10 (U = 2.5 eV on Fe)", "starting_structure": "a calculated one from the Alexandria database"}, "values": {"magnetic_order": "antiferromagnetic", "kind_of_order_is_decided_in_this_method": false, "net_moment_μB_per_formula_unit": 0.0, "site_moments_μB": {"Fe": [3.49, -3.49]}, "list_of_orders": [{"order": "the ground state's order (spins opposed in all of the Fe–Fe pairs at 4.84 Å and all at 5.48 Å)", "energy_meV_per_magnetic_atom": -0.3}, {"order": "spins opposed in all of the Fe–Fe pairs at 4.84 Å and half at 5.48 Å", "energy_meV_per_magnetic_atom": -0.3}, {"order": "spins opposed in all of the Fe–Fe pairs at 4.84 Å and none at 5.48 Å", "energy_meV_per_magnetic_atom": -0.3}, {"order": "parallel spins", "energy_meV_per_magnetic_atom": 0}]}, "ground_state": {"method": "r²SCAN+U+rVV10", "program": "dft", "energy_above_hull_meV_per_atom": 27}, "notes_on_the_results": {"notes": ["By their coarse meshes of k-points, the list's energies can be several meV off.", "The lowest orders that were compared lie within 1 meV per magnetic atom of each other, so in this method the crystal would order only below about 10 K, if at all, unless other pairs of spins couple more strongly.", "The magnetic order is undecided, since the lowest states are too close to rank with confidence. One of them has a net moment of 4.0 μB per formula unit, and the values are for another. Spins are opposed in all of the Fe–Fe pairs at 4.84 Å and in all at 5.48 Å.", "This is the lowest state found from 11 collinear starts. The list's distances and energies, per Fe, are from rougher runs with fewer k-points, on the structure relaxed from parallel spins. With the full k-points, and relaxed only where that promised a gain, this state lies 0.3 meV per Fe below parallel spins. Relaxing this order promised next to no gain, so its structure is the one to which the parallel start relaxed. The gap depends on the order: in r²SCAN+U+rVV10 and on the same k-points, another state, with a net moment of 4.0 μB per formula unit, has a gap that is 0.06 eV narrower. The list leaves out further states, from 0.0 up.", "The electrons with a U may settle in several states, and this is the lowest that a search found in this cell."]}}